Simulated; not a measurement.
{"title": "Selective deposition: binding and first reactions of pyrrole on bare Cu(111)", "notation": "A star marks what is bound to the surface.", "series": [{"series": "Selective deposition: pyrrole on each surface", "what_changes": "the surface"}, {"series": "Selective deposition: each inhibitor on bare Cu(111)", "what_changes": "the inhibitor"}], "method": {"slab": "The slab was cut from the bulk crystal, with 4 atomic layers. The lowest 2 are held at the bulk's places. For this record DFT relaxed all but the 32 held atoms of the slab's 64 (Cu₆₄), in a periodic cell of 10.07 by 10.07 Å at 120° (0.88 nm²) that is 25 Å high.", "dft": "Plane-wave PAW DFT, with a cutoff of 510 eV (around which the plane waves fade out), a 4×4 mesh of k-points shifted from Γ by 0.5 and 0.5 of a step, Gaussian smearing of 0.2 eV and a dipole correction. Each gas is one molecule in a box, at the same cutoff. Structures were converged on r²SCAN+rVV10's own forces, to 0.03 eV/Å unless a doubt says otherwise, by our optimiser, in which a learned potential only chooses the next point. Each energy is then a single point with a search for lower electronic states, magnetic ones included. The values in optB88-vdW, rev-vdW-DF2 and RPBE are such single points on r²SCAN+rVV10's structures, and not those methods' own minima or saddles. RPBE has no dispersion term, so can put a state that dispersion binds, as it does a large adsorbed molecule, far too high.", "search_for_poses": "Poses of the whole molecule were proposed by the learned potential PET-MAD-S 1.6.0 and another learned potential, from 240 starts and by brief heating. DFT relaxed 6 of the lowest. The bound state is the lowest that stayed whole, of those and of the reactions' own starts, and a lower one may exist.", "search_for_reactions": "The sorts of reaction were chosen by rule, from the molecule's groups and the face's sites. Each was searched with the potential PET-MAD (PET-MAD-S 1.6, learned from r²SCAN without spin), with D3(BJ) added, from many docked starts at a few sites of each kind and from the lowest poses, by climbing from half-made bonds and by driving them. DFT followed the likeliest paths of the likeliest sorts, going by their tops and by how firmly their products are held. A product is its own path's, and a lower one may lie at another site. A saddle has a negative curvature in DFT, and was followed down on both sides. No barrier was searched for between the gas, the bound state and a path's own start. A lower path, or another reaction altogether, may exist.", "warnings": "The optimiser's points go through the program's interface for dynamics, which can warn of a trajectory's energy whenever the search jumps to an unrelated structure. A real change of electronic state at a given structure shows against its single point, and is then listed as a doubt.", "states": "All of these are r²SCAN+rVV10's, unless a key names another method. An atom's number is its place in the cell, and a bonded neighbour is any atom within about 1.3 times the sum of the covalent radii, which at a saddle can be a mere contact. Energies count from the surface before the step, with any arriving gas far away. An imaginary wavenumber is from DFT's curvature along a direction that the optimiser's model gave, so its size is a lower limit. Where a molecule has no bound empty level, its LUMO is a state of its box. A d band's centre is taken from 10 eV below the Fermi level to 5 eV above. The dipole is the whole cell's, and is positive where its positive end is on top. Lists of vibrations hold the other atoms still, and so can give a smaller imaginary one. Positions are those of the molecule and the atoms that hold it, with the vacuum along +z."}, "known_errors": ["This method's transition states missed our check against measurements: r²SCAN+rVV10 put 18 of 19, mostly of small molecules on silicon and metals, lower against the gas than experiments do, and was off by 0.38 eV on average (76% of their mean size, or 3.7 decades in a rate at 250 °C), and rev-vdW-DF2 by 0.30 eV (59%). A second check judged r²SCAN+rVV10's mean errors by pass marks that we fixed beforehand. Its measurements are mostly of small molecules, and its desorptions mostly of weakly bound ones, near 200 K. The 55 free-energy barriers to desorption from metals were 22% off, mostly too high, which passes, but is no better than guessing one value for all (rev-vdW-DF2 was 30% off, mostly too low, and misses). Without Au and Ag r²SCAN+rVV10's error is 32%, which would miss. The 31 on bare oxides and graphite were 18% off, which passes (rev-vdW-DF2 was 29% off, and misses). The 20 prefactors of desorption were 1.5 decades off, mostly too high, which only just passes, but is no better than guessing one value for all. The 16 free-energy barriers to a first reaction on metals were 26% off, mostly too low, which misses (rev-vdW-DF2 was 26% off, mostly too low, and misses). The 14 free-energy barriers to a layer's decomposition on metals were 51% off, mostly too high, which misses, and is no better than guessing one value for all (rev-vdW-DF2 was 50% off, and misses). The worst was four times too high, in a perfect layer that left its fragments no free site, and 3 more layers gave no value. The 10 chances that a precursor reacts at a collision were 4.2 decades off, too high in 8, which misses, and is no better than guessing one value for all (rev-vdW-DF2 was 4.0 decades off, too high in 8, and misses). About half of those references are our estimates from the dose that saturates a face, whereas the calculation is for its best site. The 12 chances that H₂ or CH₄ reacts at a collision with a metal were 1.6 decades off, too high in 12, which passes (rev-vdW-DF2 was 1.0 decades off, too high in 10, and passes). The 43 full layers' densities were 27% off, which misses. On metals the outcome was right for 42 of 43 molecules that react on heating, and 18 of 27 that leave whole, which misses. Another 5 of its slowest cases hadn't ended. No rate was checked for a precursor of Mo, Ru or Hf, on a native oxide, or for any precursor on a layer.", "In r²SCAN+rVV10, 39 bound states moved by 0.02 eV on average (1% of the binding), and by 0.2 eV at most. The tops of 34 fastest reactions moved by 0.11 eV (11% of the barrier): four were lower by 0.1 to 0.5 eV, and three were higher, the worst by 0.8 and 1.2 eV. Once a slower reaction's top fell by 0.5 eV, which made it the fastest. Both searches share their potentials and their rules for sites, so they can miss the same path.", "Outside the rates, energies are electronic ones, extrapolated to no smearing, with no zero-point, thermal or entropy terms and no spin–orbit coupling. They hold for this slab and coverage, and the slab's size wasn't varied for this case.", "The face is one ideal slab, without steps, defects or impurities other than any that its description names, and it carries one such molecule in each cell.", "These are calculated steps on ideal slabs, and no forecast of whether or where a film grows, even where the methods agree. A rule that we built on such steps called 22 of 50 published cases of selective deposition rightly (44%), where always saying “no selectivity” gets 25."], "binding": {"value": {"quantity": "adsorption energy, which is negative where it binds. With its sign turned it's the barrier to desorption, if none lies in the way of adsorption", "eV": {"r²SCAN+rVV10": -0.9, "optB88-vdW": -0.7, "rev-vdW-DF2": -0.64, "RPBE": 0.37}, "agreement": "The slab's 3 methods with dispersion agree on the sign, and span 0.26 eV, or 29% of r²SCAN+rVV10's value. RPBE, without dispersion, has the opposite sign to r²SCAN+rVV10."}, "relaxed_poses_above_the_lowest_in_r²SCAN+rVV10_eV": "0.00, 0.00, 0.01, 0.01, 0.01, 0.01. These are the relaxations' own energies, before any search for a lower magnetic state.", "held_by": "no bond or hydrogen bond, going by distances", "shortest_distances_Å": {"its C to the face's Cu": 2.63}, "states": {"the surface alone": {"bonded_neighbours_Å": {"Cu49": "9 Cu at 2.50 to 2.52", "Cu52": "9 Cu at 2.50 to 2.52"}, "bader_charges_e": {"Cu49": -0.03, "Cu52": -0.03}, "work_function_eV": 4.93, "d_band_centres_from_the_fermi_level_eV": {"Cu49": -2.64, "Cu52": -2.64}, "dipole_e_Å": 0.0}, "the free molecule": {"bonded_neighbours_Å": {"C65": "H70 1.08, C69 1.37, C66 1.42", "C66": "H71 1.08, C67 1.37, C65 1.42", "N68": "H73 1.00, C67 1.37, C69 1.37"}, "bader_charges_e": {"C65": -0.02, "C66": -0.02, "N68": -1.3}, "homo_lumo_gap_eV": {"r²SCAN+rVV10": 5.07}}, "the bound molecule": {"bonded_neighbours_Å": {"Cu49": "9 Cu at 2.51 to 2.57", "Cu52": "9 Cu at 2.51 to 2.57", "C65": "H70 1.08, C69 1.38, C66 1.43", "C66": "H71 1.08, C67 1.38, C65 1.43", "N68": "H73 1.01, C69 1.37, C67 1.37"}, "bader_charges_e": {"Cu49": 0.06, "Cu52": 0.06, "C65": -0.06, "C66": -0.06, "N68": -1.31, "sum over the atoms from the gas": 0.11}, "work_function_eV": 3.91, "dipole_e_Å": 0.5}}, "vibrations": {"method": "r²SCAN+rVV10, harmonic, with imaginary wavenumbers written as negative", "moving_atoms": "C4H5N", "zero_point_energy_less_the_reactants_eV": 0.01, "wavenumbers_per_cm": [3581, 3249, 3246, 3229, 3220, 1536, 1481, 1421, 1394, 1298, 1155, 1153, 1091, 1055, 1021, 894, 875, 863, 833, 771, 722, 635, 611, 560, 132, 130, 84, 39, 37, 21]}, "positions_Å": "Cu49 -0.02 5.84 12.21; Cu52 1.26 3.63 12.21; C65 1.33 4.33 14.76; C66 0.61 5.57 14.75; C67 -0.73 5.26 14.86; N68 -0.85 3.90 14.95; C69 0.39 3.32 14.87; H70 2.40 4.20 14.78; H71 1.04 6.56 14.77; H72 -1.60 5.90 14.92; H73 -1.72 3.40 14.91; H74 0.50 2.25 14.93"}, "reactions": [{"sort": "scission of its N–H bond", "equation": "pyrrole → NC₄H₄* + H*, by N–H scission", "reacting_bonds": {"where_the_path's_search_began": "over one Cu atom", "bonds_to_break": ["N68–H73"], "pairs_that_the_search_drew_together": ["H73–Cu60", "N68–Cu60"]}, "outcome": "One saddle was found on the path. The product has a lower form, which a learned potential found and DFT relaxed, and the way to it wasn't calculated. The reaction energy is that form's.", "values": [{"quantity": "barrier, from the bound molecule to the highest saddle", "eV": {"r²SCAN+rVV10": 1.14, "optB88-vdW": 1.34, "rev-vdW-DF2": 1.24, "RPBE": 1.48}, "agreement": "The slab's 3 methods with dispersion span 0.20 eV, or 18% of r²SCAN+rVV10's value."}, {"quantity": "energy of the highest saddle, from the reactants apart", "eV": {"r²SCAN+rVV10": 0.24, "optB88-vdW": 0.64, "rev-vdW-DF2": 0.59, "RPBE": 1.86}, "agreement": "The slab's 3 methods with dispersion agree on the sign, and span 0.40 eV, or 167% of r²SCAN+rVV10's value. RPBE, without dispersion, has the same sign as r²SCAN+rVV10."}, {"quantity": "reaction energy with all the products on the surface, from the reactants apart", "eV": {"r²SCAN+rVV10": -0.85, "optB88-vdW": -0.29, "rev-vdW-DF2": -0.31, "RPBE": 1.0}, "agreement": "The slab's 3 methods with dispersion agree on the sign, and span 0.56 eV, or 66% of r²SCAN+rVV10's value. RPBE, without dispersion, has the opposite sign to r²SCAN+rVV10."}], "states": [{"state": "the path's start", "is": "a minimum", "energy_eV": -0.89, "lengths_Å": {"N68–H73": 1.01, "H73–Cu60": 2.92, "N68–Cu60": 2.96}, "bonded_neighbours_Å": {"Cu60": "9 Cu at 2.46 to 2.57", "N68": "H73 1.01, C67 1.36, C69 1.37", "H73": "N68 1.01"}, "bader_charges_e": {"Cu60": -0.02, "N68": -1.31, "H73": 0.45, "sum over the atoms from the gas": 0.11}, "work_function_eV": 3.91, "dipole_e_Å": 0.5}, {"state": "the saddle", "is": "a saddle", "energy_eV": 0.24, "lengths_Å": {"N68–H73": 1.52, "H73–Cu60": 1.81, "N68–Cu60": 2.46}, "imaginary_wavenumber_per_cm": 1276, "bonded_neighbours_Å": {"Cu60": "H73 1.81, 9 Cu at 2.45 to 2.65", "N68": "C67 1.36, C69 1.38", "H73": "Cu60 1.81"}, "bader_charges_e": {"Cu60": 0.09, "N68": -1.15, "H73": 0.04, "sum over the atoms from the gas": -0.33}, "work_function_eV": 4.3, "dipole_e_Å": 0.32, "other_bonds_since_the_reactants": "Cu55–C69 and Cu59–C66 formed"}, {"state": "the path's end", "is": "a minimum", "energy_eV": -0.7, "lengths_Å": {"N68–H73": 2.76, "H73–Cu60": 1.81, "N68–Cu60": 2.08}, "bonded_neighbours_Å": {"Cu60": "H73 1.81, N68 2.08, 9 Cu at 2.53 to 2.74", "N68": "C67 1.38, C69 1.38, Cu60 2.08", "H73": "Cu57 1.67, Cu56 1.70, Cu60 1.81"}, "bader_charges_e": {"Cu60": 0.29, "N68": -1.17, "H73": -0.3, "sum over the atoms from the gas": -0.74}, "work_function_eV": 4.31, "dipole_e_Å": 0.31, "other_bonds_since_the_reactants": "Cu55–C69, Cu56–H73, Cu57–H73 and Cu59–C67 formed"}, {"state": "the settled product", "bonded_neighbours_Å": {"Cu60": "N68 2.01, 9 Cu at 2.49 to 2.64", "N68": "C69 1.38, C67 1.38, Cu60 2.01", "H73": "Cu53 1.72, Cu57 1.74, Cu56 1.74"}, "bader_charges_e": {"Cu60": 0.21, "N68": -1.15, "H73": -0.31}, "work_function_eV": 4.32, "dipole_e_Å": 0.31}], "vibrations_at_its_top": {"method": "r²SCAN+rVV10, harmonic, with imaginary wavenumbers written as negative", "moving_atoms": "C4H5N", "zero_point_energy_less_the_reactants_eV": -0.24, "wavenumbers_per_cm": [3208, 3199, 3188, 3178, 1426, 1423, 1356, 1285, 1224, 1109, 1080, 1036, 1006, 968, 870, 864, 838, 822, 767, 745, 664, 631, 588, 207, 193, 156, 74, 66, 52, -1277]}, "positions_Å": {"the saddle": "Cu55 4.98 1.41 12.22; Cu59 7.57 1.46 12.24; Cu60 6.30 3.71 12.11; C65 5.89 1.02 14.48; C66 7.20 1.58 14.48; C67 7.02 2.98 14.46; N68 5.69 3.29 14.45; C69 4.99 2.10 14.43; H70 5.63 -0.02 14.65; H71 8.12 1.06 14.73; H72 7.77 3.75 14.56; H73 5.20 4.30 13.42; H74 3.92 2.09 14.58", "the settled product": "Cu53 2.51 5.82 12.18; Cu55 4.95 1.42 12.21; Cu56 3.73 3.66 12.14; Cu57 5.02 5.84 12.17; Cu59 7.62 1.42 12.21; Cu60 6.31 3.68 12.25; C65 5.55 0.89 14.52; C66 6.97 0.86 14.53; C67 7.39 2.18 14.31; N68 6.31 3.03 14.16; C69 5.19 2.23 14.30; H70 4.89 0.08 14.79; H71 7.60 0.02 14.80; H72 8.38 2.60 14.44; H73 3.76 5.10 13.11; H74 4.22 2.68 14.42"}}, {"sort": "scission of one of its C–H bonds", "equation": "pyrrole → C₄H₄N* + H*, by C–H scission", "reacting_bonds": {"where_the_path's_search_began": "at a C bonded to one C, one H and one N, with the molecule's H brought to a Cu atom bonded to nine Cu, and its C to a Cu atom bonded to nine Cu", "bonds_to_break": ["C69–H74"], "pairs_that_the_search_drew_together": ["H74–Cu63", "C69–Cu52"]}, "outcome": "One saddle was found on the path. The product has a lower form, which a learned potential found and DFT relaxed, and the way to it wasn't calculated. The reaction energy is that form's.", "values": [{"quantity": "barrier, from the bound molecule to the highest saddle", "eV": {"r²SCAN+rVV10": 1.39, "optB88-vdW": 1.55, "rev-vdW-DF2": 1.43, "RPBE": 1.41}, "agreement": "The slab's 3 methods with dispersion span 0.16 eV, or 12% of r²SCAN+rVV10's value."}, {"quantity": "energy of the highest saddle, from the reactants apart", "eV": {"r²SCAN+rVV10": 0.49, "optB88-vdW": 0.84, "rev-vdW-DF2": 0.79, "RPBE": 1.78}, "agreement": "The slab's 3 methods with dispersion agree on the sign, and span 0.35 eV, or 71% of r²SCAN+rVV10's value. RPBE, without dispersion, has the same sign as r²SCAN+rVV10."}, {"quantity": "reaction energy with all the products on the surface, from the reactants apart", "eV": {"r²SCAN+rVV10": -0.45, "optB88-vdW": 0.0, "rev-vdW-DF2": -0.03, "RPBE": 1.0}, "agreement": "The slab's 3 methods with dispersion span 0.45 eV, or 100% of r²SCAN+rVV10's value. RPBE, without dispersion, has the opposite sign to r²SCAN+rVV10."}], "states": [{"state": "the saddle", "is": "a saddle", "energy_eV": 0.49, "lengths_Å": {"C69–H74": 1.64, "H74–Cu63": 1.59, "C69–Cu52": 2.27}, "imaginary_wavenumber_per_cm": 1145, "bonded_neighbours_Å": {"Cu52": "C69 2.27, 9 Cu at 2.51 to 2.62", "Cu63": "H74 1.59, C69 2.00, 9 Cu at 2.51 to 2.59", "C69": "N68 1.39, C65 1.42, Cu63 2.00, Cu52 2.27", "H74": "Cu63 1.59"}, "bader_charges_e": {"Cu52": 0.13, "Cu63": 0.15, "C69": 0.13, "H74": -0.05, "sum over the atoms from the gas": -0.25}, "work_function_eV": 4.0, "dipole_e_Å": 0.46}, {"state": "the settled product", "bonded_neighbours_Å": {"Cu52": "C69 2.26, 9 Cu at 2.50 to 2.58", "Cu63": "C69 1.95, 9 Cu at 2.51 to 2.61", "C69": "N68 1.40, C65 1.42, Cu63 1.95, Cu52 2.26", "H74": "Cu50 1.72, Cu62 1.73, Cu61 1.73"}, "bader_charges_e": {"Cu52": 0.15, "Cu63": 0.15, "C69": 0.07, "H74": -0.3}, "work_function_eV": 4.21, "dipole_e_Å": 0.36}]}], "rates": {"about": "Rates are by transition-state theory, from each named method's energies on r²SCAN+rVV10's structures, with a value for each temperature. The spread is the range of the methods' logarithms. rev-vdW-DF2 and optB88-vdW are close kin, so their agreement shows little. Gases are ideal, with their translation, rigid rotation, symmetry number and spin. Calculated vibrations are r²SCAN+rVV10's harmonic ones, of the whole molecule and of the surface's light atoms that it engages. A small imaginary one counts as real, and any under 50 cm⁻¹ is raised to that. Estimated vibrations come from a rule of ours, which turns a gas's rigid motions into soft vibrations and is fitted to calculated ones, so their prefactors are only typical ones. On 919 calculated states, most of them outside that fit, it misses the free energy's thermal part by 12% on average (about 13-fold in a rate at 280 °C), and by far more with bulky ligands, so it's shifted to match a like calculated state where there is one. Every site is taken to cover 0.2 nm², to match the calculated one, to ignore its neighbours and to trap each molecule that strikes it while it's empty. Desorption follows from that by detailed balance. “At once” marks a constant over kT/h, about 10¹³ s⁻¹, where this theory fails and no spread is given. A reaction's rate is how fast an unreacted site is converted for good, if that were its only reaction. A product can fall back until its by-product leaves, or until a further step uses it up, which is assumed to take a second. Only the time that a site spends unreacted is counted, so a rate can exceed that step's. An H atom that splits off an arriving molecule on a metal is assumed not to return. The rate includes the wait for a molecule, so it can't exceed the collisions, and methods that all reach that limit may still differ on the barrier. Tunnelling, other conformers and a weakly bound molecule's free gliding are left out, so the spread isn't the whole error. These are single steps on an ideal face, and not rates of growth.", "celsius": [150, 250, 350, 450], "gas_pressure_Pa": 10, "log10_collisions_with_a_site_per_second": [4.5, 4.4, 4.4, 4.4], "the_whole_molecule": {"vibrations": "calculated", "entropy_of_adsorption_J_per_mol_K_at_250_C_and_1_bar": -148, "desorption": {"log10_prefactor_per_second_at_250_C": 15.9, "arrhenius_activation_energy_eV_at_250_C": {"r²SCAN+rVV10": 0.8, "rev-vdW-DF2": 0.54, "optB88-vdW": 0.6}, "log10_rate_constant_per_second": {"r²SCAN+rVV10": [6.4, 8.3, 9.5, 10.3], "rev-vdW-DF2": [9.5, 10.7, 11.5, 12.1], "optB88-vdW": [8.7, 10.1, 11.1, 11.7], "spread": [3.1, 2.4, 2.0, 1.8]}}, "log10_share_of_sites_taken_if_it_did_not_react": {"r²SCAN+rVV10": [-1.9, -3.8, -5.1, -6.0], "rev-vdW-DF2": [-5.0, -6.3, -7.1, -7.7], "optB88-vdW": [-4.2, -5.7, -6.6, -7.3], "spread": [3.1, 2.5, 2.0, 1.7]}}, "reactions": [{"equation": "pyrrole → NC₄H₄* + H*, by N–H scission", "note": "By r²SCAN+rVV10 at 150 °C its H could return within a second, so its rate holds only if that H is carried off.", "vibrations": "calculated", "over_its_transition_state_from_the_bound_molecule": {"log10_prefactor_per_second_at_250_C": 12.6, "arrhenius_activation_energy_eV_at_250_C": {"r²SCAN+rVV10": 0.92, "rev-vdW-DF2": 1.02, "optB88-vdW": 1.12}, "log10_rate_constant_per_second": {"r²SCAN+rVV10": [1.7, 3.8, 5.2, 6.2], "rev-vdW-DF2": [0.5, 2.8, 4.4, 5.6], "optB88-vdW": [-0.7, 1.8, 3.6, 4.8], "spread": [2.4, 2.0, 1.6, 1.4]}}, "log10_reverse_rate_constant_per_second": {"r²SCAN+rVV10": [1.0, 3.4, 5.1, 6.3], "rev-vdW-DF2": [3.3, 5.3, 6.6, 7.6], "optB88-vdW": [3.1, 5.1, 6.5, 7.5], "spread": [2.3, 1.9, 1.5, 1.3]}, "log10_chance_that_a_colliding_molecule_reacts_before_it_leaves": {"r²SCAN+rVV10": [-4.7, -4.5, -4.3, -4.1], "rev-vdW-DF2": [-8.9, -7.9, -7.1, -6.6], "optB88-vdW": [-9.4, -8.3, -7.5, -6.9], "spread": [4.7, 3.8, 3.2, 2.8]}, "log10_rate_per_site_per_second_if_it_were_the_only_reaction": {"r²SCAN+rVV10": [-0.3, -0.1, 0.1, 0.3], "rev-vdW-DF2": [-4.4, -3.4, -2.7, -2.2], "optB88-vdW": [-5.0, -3.9, -3.1, -2.5], "spread": [4.7, 3.8, 3.2, 2.8]}}, {"equation": "pyrrole → C₄H₄N* + H*, by C–H scission", "note": "By r²SCAN+rVV10 at 150 °C its H could return within a second, so its rate holds only if that H is carried off.", "vibrations": "calculated and estimated", "over_its_transition_state_from_the_bound_molecule": {"log10_prefactor_per_second_at_250_C": 12.8, "log10_rate_constant_per_second": {"r²SCAN+rVV10": [-1.8, 1.0, 2.9, 4.3], "rev-vdW-DF2": [-2.3, 0.6, 2.6, 4.0], "optB88-vdW": [-3.7, -0.5, 1.6, 3.2], "spread": [1.9, 1.5, 1.3, 1.1]}}, "log10_rate_per_site_per_second_if_it_were_the_only_reaction": {"r²SCAN+rVV10": [-3.7, -2.8, -2.2, -1.7], "rev-vdW-DF2": [-7.2, -5.7, -4.6, -3.7], "optB88-vdW": [-7.9, -6.2, -5.0, -4.1], "spread": [4.2, 3.4, 2.8, 2.4]}}]}, "run_times": ["placing of the adsorbate's starts, by geometry alone: 3 s on 4 vCPUs (Intel Xeon).", "relaxations with a learned potential, and not DFT, 2 runs (74 atoms): 2 to 21 s each on one shared H100.", "anneals by molecular dynamics, and relaxations with a learned potential, and not DFT, 3 runs (74 atoms): 32 to 77 s each on one shared H100.", "search for poses with the learned potential PET-MAD-S 1.6.0 and D3 (74 atoms): 940 s on 16 vCPUs (AMD EPYC).", "r²SCAN+rVV10 relaxation, with the learned potential PET-MAD choosing the steps, 9 runs (64 to 74 atoms): 83 to 321 s each on 16 vCPUs (AMD EPYC).", "r²SCAN+rVV10 single point, with a search for lower electronic states, 10 runs (64 to 74 atoms): 470 to 1,024 s each on 16 vCPUs (AMD EPYC, Intel Xeon).", "r²SCAN+rVV10 relaxation of a molecule in the DFT code, with the learned potential PET-MAD choosing the steps (10 atoms): 22 s on 8 vCPUs (AMD EPYC).", "r²SCAN+rVV10 single point of a molecule in the DFT code, with a search for lower electronic states (10 atoms): 21 s on 8 vCPUs (AMD EPYC).", "search for the step's paths with the learned potential PET-MAD and D3(BJ), 2 runs (74 atoms): 758 to 1,463 s each on 16 vCPUs (AMD EPYC).", "r²SCAN+rVV10 search for saddles and their ends in the DFT code, with the learned potential PET-MAD choosing the steps, 2 runs (74 atoms): 2,149 to 3,201 s each on 16 vCPUs (AMD EPYC).", "rev-vdW-DF2 single point, with a search for lower electronic states, 4 runs (64 to 74 atoms): 218 to 581 s each on 16 vCPUs (AMD EPYC).", "optB88-vdW single point, with a search for lower electronic states, 4 runs (64 to 74 atoms): 267 to 451 s each on 16 vCPUs (AMD EPYC).", "RPBE single point, with a search for lower electronic states, 4 runs (64 to 74 atoms): 198 to 393 s each on 16 vCPUs (AMD EPYC).", "rev-vdW-DF2 single point of a molecule in the DFT code, with a search for lower electronic states (10 atoms): 21 s on 8 vCPUs (AMD EPYC).", "optB88-vdW single point of a molecule in the DFT code, with a search for lower electronic states (10 atoms): 20 s on 8 vCPUs (AMD EPYC).", "RPBE single point of a molecule in the DFT code, with a search for lower electronic states (10 atoms): 12 s on 8 vCPUs (AMD EPYC).", "rev-vdW-DF2 single points on 3 structures in the DFT code, with a search for lower electronic states, 2 runs (74 atoms): 971 to 1,190 s each on 16 vCPUs (AMD EPYC).", "optB88-vdW single points on 3 structures in the DFT code, with a search for lower electronic states, 2 runs (74 atoms): 1,023 to 1,045 s each on 16 vCPUs (AMD EPYC).", "RPBE single points on 3 structures in the DFT code, with a search for lower electronic states, 2 runs (74 atoms): 1,003 to 1,133 s each on 16 vCPUs (AMD EPYC).", "r²SCAN+rVV10 force constants by finite differences in the DFT code, 4 runs (74 atoms): 2,806 to 3,127 s each on 16 vCPUs (AMD EPYC).", "r²SCAN+rVV10 force constants by finite differences in the DFT code (10 atoms): 283 s on 8 vCPUs (AMD EPYC)."]}